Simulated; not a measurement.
{"formula": "U2Mn2C3", "space_group": "C2/m", "property": "magnetic ground state among collinear orders", "method": {"name": "r²SCAN", "program": "dft", "known_error": "On metals of V to Ni other than oxides and halides in our tests, it told rightly whether a magnet has a net moment or is an antiferromagnet in 82 of 96, made strong magnets' net moments 14% too large on average, and gave moments to 13 of 22 that have no magnetic order. Its competing phases and elements may have used any of our builds. Put on one zero, their energies agreed within 0.13 meV per atom in nine of ten, but about one magnetic run in fifty ended in another state."}, "notes": ["The moments are spins alone, and a site's is that within a sphere whose radius is about 0.4 of its atom's shortest bond.", "A label such as C2 counts that element's sites, in the structure's order.", "The values with spin–orbit coupling rest on a further run, with no atom moved and the spins started along c. All the others leave it out.", "In our tests against measurement, r²SCAN bound uranium's carbides too weakly, by 0.05 to 0.3 eV per atom, and most where they have least carbon.", "Plain r²SCAN's moments in the antiferromagnetic metals that we tested were about right where the measured ones are large, but 1 to 2 μB too high where those are about 2 μB or less. Plain r²SCAN also gives moments, small or large, to many metals that have no magnetic order.", "DFT can miss strong correlation in the 5f bands of uranium, so the real states at the Fermi level may be quite different."], "caution": "Some of these results are doubtful; see the notes after them.", "structure": {"cell": {"a": 11.644, "b": 3.118, "c": 5.24, "beta": 116.77}, "sites": [["U", "4i", 0.4098, 0, 0.5897], ["Mn", "4i", 0.1631, 0, 0.0007], ["C", "2a", 0, 0, 0], ["C", "4i", 0.2503, 0, 0.7517]], "relaxed_in": "r²SCAN", "starting_structure": "a calculated one from the Alexandria database"}, "values": {"magnetic_order": "antiferromagnetic", "kind_of_order_is_decided_in_this_method": true, "net_moment_μB_per_formula_unit": 0.0, "site_moments_μB": {"U": [0.07, -0.07], "Mn": [1.8, -1.8], "C2": [0.05, -0.05]}, "with_spin_orbit": {"sizes_of_spin_moments_μB": {"Mn": 1.78}}, "without_it_on_the_same_k_points": {"sizes_of_spin_moments_μB": {"Mn": 1.8}}, "list_of_orders": [{"order": "the ground state's order (spins opposed in all of the Mn–Mn pairs at 2.53 Å and all at 3.77 Å)", "energy_meV_per_magnetic_atom": -67}, {"order": "spins opposed in all of the Mn–Mn pairs at 2.53 Å, none of the U–U pairs at 2.62 Å, all of the Mn–U pairs at 3.05 Å and all of the Mn–Mn pairs at 3.77 Å (0.4 μB on U and 1.4 μB on Mn)", "energy_meV_per_magnetic_atom": -24}, {"order": "spins opposed in all of the Mn–Mn pairs at 2.53 Å and none at 3.77 Å (1.4 μB on Mn)", "energy_meV_per_magnetic_atom": -16.0}, {"order": "parallel spins (1.2 μB on Mn)", "energy_meV_per_magnetic_atom": 0}]}, "ground_state": {"method": "r²SCAN", "program": "dft", "energy_above_hull_meV_per_atom": 0}, "notes_on_the_results": {"notes": ["By their coarse meshes of k-points, the list's energies can be several meV off.", "Spins are opposed in all of the Mn–Mn pairs at 2.56 Å and in none at 3.12 Å. The spins form alternating (100) layers, 1.8 to 3.4 Å apart.", "This is the lowest state found from 19 collinear starts. The list's distances and energies, per Mn, are from rougher runs with fewer k-points, on the structure relaxed from parallel spins. With the two compared states relaxed and with the full k-points, this state lies 84 meV per Mn below parallel spins. The list leaves out further states, from −13.1 up."]}}